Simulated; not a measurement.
{"series": "Binding of C₂H₄NO₂⁻, to give Ce(IV) with n × glycinate, at a net charge of +4 − n", "what_changes": "the number of ligands, n", "about": "These values are gathered from the members' own records, and the series may have further members that aren't given here. A pair of members is compared in the methods that have both. The methods disagree on it if two put it in opposite orders, each by more than any stated margin, and it's otherwise too close to tell if one is within that margin. Signs are counted likewise. A percentage is null where the mean size is within the margin. Agreement between methods doesn't show that they're right.", "quantities": [{"quantity": "log₁₀ K of binding, with 12 outer waters", "methods_and_checks": ["Single points in def2-TZVPD and SMD water, with any CCSD(T) in a local approximation (DLPNO) and near its basis limit, on B3LYP-D4's structures and vibrations of the lowest forms that a learned potential proposed, at 25 °C. Any CCSD(T) has ωB97M-V's outer waters. All methods share their arrangements, which scatter by about 6 kJ/mol a solute, so small differences between members may be chance. Against 553 binding constants that were measured, or follow from measured constants, ωB97M-V's values with 12 outer waters were 2.5 powers of ten off on average (50% of their mean size), with a mean error of +1.8. The other methods' average misses were: PBE0-D3(BJ) 3.3, r²SCAN-D4 2.9, CCSD(T) 2.5 (on 131). Between like-charged cases that differ only in the ion or the ligand, the 2741 changes were off by 67% of their measured mean size, and 92% of the 1754 of a power of ten or more had the right sign. Within one oxidation state, the 2708 changes were off by 67% of their measured mean size, and 92% of the 1736 of a power of ten or more had the right sign. The check of ωB97M-V, whose marks were 2 powers of ten, 50% and 85%, was missed."], "members": [{"member": "n = 1", "note": "[Ce(H₂O)₉]⁴⁺ + C₂H₄NO₂⁻ ⇌ [Ce(C₂H₅NO₂)(OH)(H₂O)₅]³⁺ + 3 H₂O.", "ωB97M-V": 11.7, "PBE0-D3(BJ)": 15.8, "r²SCAN-D4": 12.0}, {"member": "n = 2", "note": "[Ce(C₂H₅NO₂)(OH)(H₂O)₅]³⁺ + C₂H₄NO₂⁻ ⇌ [Ce(C₂H₅NO₂)₂(OH)₂(H₂O)₄]²⁺.", "ωB97M-V": 7.4, "PBE0-D3(BJ)": 8.1, "r²SCAN-D4": 8.6}], "agreement": {"margin": 0.5, "all methods": {"on_each_member's_sign": {"agree": 2, "disagree": 0}, "on_each_pair's_order": {"agree": 1, "disagree": 0}}, "PBE0-D3(BJ) against ωB97M-V": {"on_each_member's_sign": {"agree": 2, "disagree": 0}, "on_each_pair's_order": {"agree": 1, "disagree": 0}, "mean_difference": 2.4, "mean_absolute_difference_as_percent_of_the_mean_size": 25.1, "mean_absolute_difference_in_changes_between_members_as_percent_of_their_mean_size": 79.1}, "r²SCAN-D4 against ωB97M-V": {"on_each_member's_sign": {"agree": 2, "disagree": 0}, "on_each_pair's_order": {"agree": 1, "disagree": 0}, "mean_difference": 0.75, "mean_absolute_difference_as_percent_of_the_mean_size": 7.9, "mean_absolute_difference_in_changes_between_members_as_percent_of_their_mean_size": 20.9}}}, {"quantity": "log₁₀ K of binding, with no outer waters", "methods_and_checks": ["Single points in def2-TZVPD and SMD water, with any CCSD(T) in a local approximation (DLPNO) and near its basis limit, on B3LYP-D4's structures and vibrations of the lowest forms that a learned potential proposed, at 25 °C. Each species' form was chosen by ωB97M-V, allowing for outer waters, and so needn't be its lowest without them, or in another method. Against 553 binding constants that were measured, or follow from measured constants, ωB97M-V's values with no outer waters were 9.3 powers of ten off on average (185% of their mean size), with a mean error of +9.3. The other methods' average misses were: PBE0-D3(BJ) 10.0, r²SCAN-D4 10.1, LC-ωPBE-D3(BJ) 10.4, CCSD(T) 9.1 (on 188). Between like-charged cases that differ only in the ion or the ligand, the 2741 changes were off by 121% of their measured mean size, and 93% of the 1754 of a power of ten or more had the right sign. Within one oxidation state, the 2708 changes were off by 120% of their measured mean size, and 93% of the 1736 of a power of ten or more had the right sign. The check of ωB97M-V, whose marks were 2 powers of ten, 50% and 85%, was missed."], "members": [{"member": "n = 1", "note": "[Ce(H₂O)₉]⁴⁺ + C₂H₄NO₂⁻ ⇌ [Ce(C₂H₅NO₂)(OH)(H₂O)₅]³⁺ + 3 H₂O.", "ωB97M-V": 27.1, "PBE0-D3(BJ)": 29.4, "r²SCAN-D4": 28.1, "LC-ωPBE-D3(BJ)": 31.2}, {"member": "n = 2", "note": "[Ce(C₂H₅NO₂)(OH)(H₂O)₅]³⁺ + C₂H₄NO₂⁻ ⇌ [Ce(C₂H₅NO₂)₂(OH)₂(H₂O)₄]²⁺.", "ωB97M-V": 13.3, "PBE0-D3(BJ)": 14.7, "r²SCAN-D4": 15.4, "LC-ωPBE-D3(BJ)": 13.0}], "agreement": {"margin": 0.5, "all methods": {"on_each_member's_sign": {"agree": 2, "disagree": 0}, "on_each_pair's_order": {"agree": 1, "disagree": 0}}, "PBE0-D3(BJ) against ωB97M-V": {"on_each_member's_sign": {"agree": 2, "disagree": 0}, "on_each_pair's_order": {"agree": 1, "disagree": 0}, "mean_difference": 1.85, "mean_absolute_difference_as_percent_of_the_mean_size": 9.2, "mean_absolute_difference_in_changes_between_members_as_percent_of_their_mean_size": 6.5}, "r²SCAN-D4 against ωB97M-V": {"on_each_member's_sign": {"agree": 2, "disagree": 0}, "on_each_pair's_order": {"agree": 1, "disagree": 0}, "mean_difference": 1.55, "mean_absolute_difference_as_percent_of_the_mean_size": 7.7, "mean_absolute_difference_in_changes_between_members_as_percent_of_their_mean_size": 8.0}, "LC-ωPBE-D3(BJ) against ωB97M-V": {"on_each_member's_sign": {"agree": 2, "disagree": 0}, "on_each_pair's_order": {"agree": 1, "disagree": 0}, "mean_difference": 1.9, "mean_absolute_difference_as_percent_of_the_mean_size": 10.9, "mean_absolute_difference_in_changes_between_members_as_percent_of_their_mean_size": 31.9}}}, {"quantity": "the product's shortest bond from the centre to that ligand, in Å", "methods_and_checks": ["B3LYP-D4 in C-PCM water, with no outer waters. Each species' form was chosen by ωB97M-V, allowing for outer waters, and so needn't be its lowest without them, or in another method."], "members": [{"member": "n = 1", "note": "In [Ce(C₂H₅NO₂)(OH)(H₂O)₅]³⁺.", "B3LYP-D4": 2.477}, {"member": "n = 2", "note": "In [Ce(C₂H₅NO₂)₂(OH)₂(H₂O)₄]²⁺.", "B3LYP-D4": 2.412}]}]}